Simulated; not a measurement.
{"formula": "BaPd4In6", "space_group": "P-6m2", "property": "electric field gradients and quadrupole couplings", "method": {"name": "r²SCAN", "program": "our DFT code", "known_error": "In our tests on 74 crystals, 83 quadrupole couplings of various elements lay typically 10% from the measured ones, and within 25% four times in five, though small ones can be far off."}, "notes": ["The gradients are for atoms at rest. Vzz is the tensor's principal value of largest size. A coupling is the size of eQVzz/h, for the isotope's tabulated quadrupole moment Q (Stone, IAEA, INDC(NDS)-0833, 2021). A site's number counts its element's sites in the structure's order.", "Spin–orbit coupling is left out, which can move the gradients at and beside In. In our tests it moved some heavy elements' by next to nothing, and Bi's in Bi₂Se₃ by over half."], "caution": "Some of these results are doubtful; see the notes after them.", "values": {"sites": {"Ba": {"Vzz_1e21_V_per_m2": -5.15, "asymmetry": 0.0, "isotope": "137Ba", "quadrupole_coupling_size_MHz": 29.4, "highest_NQR_line_MHz": 14.7}, "Pd1": {"Vzz_1e21_V_per_m2": -4.1, "asymmetry": 0.0, "isotope": "105Pd", "quadrupole_coupling_size_MHz": 65.4, "highest_NQR_line_MHz": 19.6}, "Pd2": {"Vzz_1e21_V_per_m2": 2.49, "asymmetry": 0.91, "isotope": "105Pd", "quadrupole_coupling_size_MHz": 39.7, "highest_NQR_line_MHz": 10.7}, "In1": {"Vzz_1e21_V_per_m2": -4.55, "asymmetry": 0.4, "Vzz_axis": "along c", "isotope": "115In", "quadrupole_coupling_size_MHz": 84.8, "highest_NQR_line_MHz": 14.0}, "In2": {"Vzz_1e21_V_per_m2": -3.98, "asymmetry": 0.75, "Vzz_axis": "at right angles to c", "isotope": "115In", "quadrupole_coupling_size_MHz": 74.2, "highest_NQR_line_MHz": 11.8}}}, "structure": {"cell": {"a": 7.884, "c": 4.425}, "sites": [["Ba", "1a", 0, 0, 0], ["Pd", "1c", "1/3", "2/3", 0], ["Pd", "3k", 0.7901, 0.2099, 0.5], ["In", "3j", 0.5343, 0.4657, 0], ["In", "3k", 0.1991, 0.8009, 0.5]], "relaxed_in": "r²SCAN", "starting_structure": "a calculated one from the Alexandria database"}, "ground_state": {"method": "r²SCAN", "program": "our DFT code", "energy_above_hull_meV_per_atom": 3, "magnetic_order": "none"}, "notes_on_the_results": {"notes": ["By Löwdin's projections, In1's p orbital along the axis of Vzz holds 0.71 electrons, and the two across it 0.66 each on average; In2's p orbital along the axis of Vzz holds 0.70 electrons, and the two across it 0.64 each on average. These counts move charge from anions to cations, so they compare only between sites with like neighbours, and to about 0.03 electron. In our tests an imbalance of under 0.2 electron followed the gradient poorly.", "The gradient at Pd1 and Pd2 is what is left of large parts that cancel. In our repeats of gradients over 0.3 × 10²¹ V/m² that passed our other checks, our DFT code's and VASP's sizes differed by over a quarter at 3 of 36 sites of Pd and 12 of 55 of Pt.", "At Ba, Pd1 and Pd2, a coarser mesh of k-points may change the gradient by up to a quarter, or by 0.04 × 10²¹ V/m² where it is small.", "Where the asymmetry is near 1, Vzz's sign and axis say little."]}, "run_times": {"this_property": ["Our DFT code, r²SCAN single point with electric field gradients (11 atoms, 960 k-points): 15 s on 16 vCPUs (AMD EPYC).", "Our DFT code, r²SCAN single point with electric field gradients (11 atoms, 539 k-points): 36 s on 4 vCPUs (AMD EPYC).", "Our DFT code, r²SCAN single point (11 atoms, 539 k-points): 44 s on 4 vCPUs (AMD EPYC).", "Together these used 9.3 vCPU-minutes."]}}